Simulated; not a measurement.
{"formula": "SrCu6As2", "space_group": "P4/mmm", "property": "relaxed structure and formation energy", "method": {"name": "r²SCAN", "program": "dft", "known_error": "On compounds other than oxides and halides in our tests, it missed measured formation enthalpies by 0.06 eV per atom and volumes by 1.6% on average. Its competing phases and elements may have used any of our builds. Put on one zero, their energies agreed within 0.13 meV per atom in nine of ten, but about one magnetic run in fifty ended in another state."}, "notes": ["A learned potential took the relaxation's first steps, and DFT finished it. No distortion of lower symmetry was looked for, except any that an order of spins or orbitals brings, so the crystal may be unstable against one.", "The hull is built from a list of measured and predicted phases of these elements, in the same method. Most of those were relaxed by a learned potential and then loosely by DFT, which in a few left the potential's cell as it was.", "In our tests the cohesive energies of 22 transition metals missed by 0.4 eV per atom on average, and a compound carries its elements' errors in proportion.", "The states at the Fermi level are averaged over about 0.1 eV.", "A label such as Cu1 counts that element's sites, in the structure's order.", "The formation energy is relative to fcc Sr (ferromagnetic in r²SCAN, unlike the real metal; the moments lower that metal by about 8 meV per Sr atom), fcc Cu and black As (not its usual form).", "Our list of phases has no other structure of this formula, so none was compared."], "structure": {"cell": {"a": 4.099, "c": 8.567}, "sites": [["Sr", "1a", 0, 0, 0], ["Cu", "1b", 0, 0, 0.5], ["Cu", "1d", 0.5, 0.5, 0.5], ["Cu", "4i", 0, 0.5, 0.3347], ["As", "2h", 0.5, 0.5, 0.1868]], "relaxed_in": "r²SCAN", "before_relaxation": {"source": "a calculated one from the Alexandria database", "space_group": "P4/mmm", "cell": {"a": 4.145, "c": 8.588}, "sites": [["Sr", "1a", 0, 0, 0], ["Cu", "1b", 0, 0, 0.5], ["Cu", "1d", 0.5, 0.5, 0.5], ["Cu", "4i", 0, 0.5, 0.3317], ["As", "2h", 0.5, 0.5, 0.1824]]}}, "values": {"formation_energy_eV_per_atom": -0.313, "energy_above_hull_meV_per_atom": 26, "cohesive_energy_eV_per_atom": 3.75, "band_gap_eV": 0.0, "states_at_fermi_level_per_eV_per_atom": 0.28, "unenhanced_sommerfeld_coefficient_mJ_per_K2_per_mol_of_atoms": 0.66, "density_g_per_cm3": 7.14, "volume_Å3_per_atom": 15.99, "magnetic_order": "none", "dimensions_of_bonding": 3, "is_polar": false, "nearest_neighbours_Å": {"Cu–As": 2.41, "Cu–Cu": 2.49, "Sr–As": 3.31}, "neighbours": {"Sr": "8 As at 3.31 Å [distorted SrAs₈ cube]", "Cu1": "12 Cu (8 at 2.49 and 4 at 2.90 Å) [distorted cuboctahedron]", "Cu2": "12 Cu (8 at 2.49 and 4 at 2.90 Å) and 2 As at 2.68 Å", "Cu3": "2 As at 2.41 Å and 9 Cu (4 at 2.49, 1 at 2.83 and 4 at 2.90 Å)", "As": "5 Cu (4 at 2.41 and 1 at 2.68 Å) and 4 Sr at 3.31 Å"}, "shortest_distances_of_other_pairs_Å": {"Sr–Cu": 3.52}, "lowest_mixture_of_other_formulas": [{"formula": "SrCu2As2", "space_group": "P4/nmm", "share_of_atoms": 0.556, "formation_energy_eV_per_atom": -0.609, "structure_is_by_analogy": true}, {"formula": "Cu", "share_of_atoms": 0.444}], "energy_above_that_mixture_meV_per_atom": 26}, "notes_on_the_results": {"notes": ["Through its 8 As, Sr shares faces with 4 Sr, and edges with 4 Sr. That count leaves out Cu.", "The relaxed crystal is itself among the listed phases, one built by analogy.", "No lower state came from starting with parallel spins."]}, "run_times": {"relaxation_and_ground_state": ["The learned potential PET-MAD, first guess at the structure, which DFT may not use (9 atoms): 11 s on 4 vCPUs (AMD EPYC).", "r²SCAN single point, 5 runs (9 atoms): from 10 s (64 k-points, spin-polarised) to 25 s (216 k-points, spin-polarised, light settings) on 4 vCPUs (Intel Xeon), summing to 96 s.", "r²SCAN relaxation (9 atoms, 294 k-points, 5 steps): 25 s on 4 vCPUs (Intel Xeon).", "r²SCAN relaxation (9 atoms, 576 k-points, 5 steps): 18 s on 16 vCPUs (Intel Xeon).", "r²SCAN single point with band energies (9 atoms, 294 k-points, bands at 160 k-points): 13 s on 16 vCPUs (Intel Xeon).", "Together these used 17 vCPU-minutes."]}}